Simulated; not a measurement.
{"material": "amorphous Hf₀.₈B₀.₂O₁.₃₈N₀.₃₅ on GaN", "family": "amorphous insulators on GaN and silicon carbide", "design": {"channel": "GaN", "host": "Hf", "guest": "B", "share": 0.2, "nitrogen": 0.2}, "what": "one cell of amorphous Hf₀.₈B₀.₂O₁.₃₈N₀.₃₅", "formula": "Hf32B8N14O55", "method": "Quenched from the melt with the learned potential PET-MAD, which also gave the vibrations, and relaxed with its cell in r²SCAN (our DFT code). The gap with vibrations is from one snapshot, so its difference from the gap at rest is noisy. A gap is at Γ. It passes over one filled level for every 20 anions, and up to as many empty ones that are spread over fewer than ten atoms. The optical permittivity is from r²SCAN in VASP.", "check_against_measurements": {"summary": "Barriers for holes were compared with 18 photoemission values from three groups, mostly of simple oxides on GaN. A change of insulator within one group's values was 0.63 eV off, against 1.03 eV for predicting no change, but among the metal oxides alone it was hardly better than predicting no change. Barriers for electrons failed the same check (1.6 eV off, no better than no change), and oxynitrides, the interface's own dipole and the other properties are unchecked.", "properties": {"barrier for holes": {"bar": "missed, with an error in a change of 0.63 eV, where 0.5 was allowed and predicting no change gives 1.03", "least_change_taken_as_resolved": "0.65 eV"}}, "failed": {"barrier for electrons": "an error in a change of 1.63 eV, against a bar of 0.50 and 1.60 for predicting no change"}}, "known_limit": "Against 12 measured cases on GaN and SiC, ten of this method's conduction edges were within about 0.8 eV, as often high as low. MgO's was about 3 eV too low, and that of an oxide of Al and Ti 1.5 eV too high. So a change in the barrier for electrons between insulators was no better than predicting none.", "caveats": ["By our own rule, a cell is partly crystallised if its cations' strongest Bragg peak is over half a perfect crystal's. Glassy ones have 0.15 to 0.4 of it, and some lie between.", "The hybrid's gaps of these glasses can miss those of real films by about 2 eV either way. Silica's is 9.9 eV against a measured 8.9 (Afanas'ev and Stesmans, 2000), and MgO's barriers on GaN are 2.3 eV for holes and 0.1 for electrons, against a measured 1.2 and 2.8 (Supardan and colleagues, 2019)."], "quench_ps": 13.8, "partly_crystallised": false, "density_g_cm3": 8.783, "optical_permittivity_zz": 4.699, "gap_ev": {"r2scan": 3.722, "hse06": 4.64, "dielectric_dependent_pbe0": 5.074, "dielectric_dependent_pbe0_with_vibrations": 4.775}, "cations": {"B": {"anions_around": 3.25, "median_bond_angstrom": 1.418}, "Hf": {"anions_around": 6.594, "median_bond_angstrom": 2.145}}, "largest_force_left_ev_angstrom": 0.038, "structure_from_learned_potential": {"lattice_angstrom": [[10.98, 0.0, 0.0], [0.0, 10.98, 0.0], [0.0, 0.0, 10.98]], "sites_fractional": [["B", 0.8734, 0.6325, 0.4045], ["O", 0.6563, 0.3547, 0.103], ["O", 0.0066, 0.9535, 0.2005], ["Hf", 0.354, 0.9181, 0.1265], ["Hf", 0.5749, 0.9702, 0.3354], ["O", 0.9225, 0.7328, 0.1645], ["N", 0.5257, 0.897, 0.7808], ["Hf", 0.2314, 0.9547, 0.6221], ["Hf", 0.9509, 0.8678, 0.7709], ["O", 0.9201, 0.0183, 0.8785], ["O", 0.8352, 0.8605, 0.6406], ["O", 0.1585, 0.6495, 0.0599], ["N", 0.7786, 0.7329, 0.3645], ["Hf", 0.8773, 0.143, 0.4776], ["N", 0.2545, 0.3818, 0.0365], ["Hf", 0.3416, 0.7526, 0.3899], ["O", 0.303, 0.6467, 0.5734], ["Hf", 0.4451, 0.0684, 0.8685], ["O", 0.6207, 0.369, 0.8394], ["O", 0.48, 0.5243, 0.9908], ["N", 0.4757, 0.0788, 0.4453], ["O", 0.7521, 0.8753, 0.155], ["N", 0.7895, 0.5272, 0.0295], ["Hf", 0.6218, 0.5062, 0.7253], ["Hf", 0.967, 0.3622, 0.2755], ["O", 0.4329, 0.491, 0.2207], ["Hf", 0.1952, 0.7431, 0.9005], ["O", 0.9561, 0.4722, 0.8783], ["N", 0.4542, 0.8477, 0.2735], ["O", 0.0304, 0.1914, 0.0057], ["N", 0.1879, 0.8484, 0.4708], ["Hf", 0.8658, 0.8908, 0.3055], ["Hf", 0.6205, 0.8397, 0.9293], ["Hf", 0.7308, 0.7596, 0.5457], ["Hf", 0.9334, 0.4688, 0.6763], ["B", 0.2895, 0.279, 0.7855], ["B", 0.8972, 0.2131, 0.0262], ["O", 0.561, 0.434, 0.5571], ["O", 0.3603, 0.0619, 0.6972], ["O", 0.0692, 0.4952, 0.1881], ["O", 0.8398, 0.5942, 0.5314], ["B", 0.5497, 0.0842, 0.0792], ["O", 0.0446, 0.7235, 0.6923], ["O", 0.3775, 0.2645, 0.1695], ["Hf", 0.4373, 0.2221, 0.3381], ["B", 0.5453, 0.6227, 0.9788], ["O", 0.2735, 0.8216, 0.7519], ["O", 0.9715, 0.993, 0.4298], ["O", 0.7999, 0.8313, 0.9088], ["B", 0.843, 0.5263, 0.9083], ["Hf", 0.5231, 0.0036, 0.6109], ["O", 0.3028, 0.0601, 0.9913], ["Hf", 0.1206, 0.6674, 0.5361], ["O", 0.2136, 0.8313, 0.2358], ["N", 0.8709, 0.3216, 0.1153], ["Hf", 0.7289, 0.2427, 0.7595], ["O", 0.6347, 0.5473, 0.2888], ["O", 0.8541, 0.2395, 0.8961], ["O", 0.0416, 0.832, 0.9404], ["O", 0.5922, 0.1285, 0.7325], ["Hf", 0.7492, 0.6624, 0.176], ["Hf", 0.0971, 0.6834, 0.2276], ["O", 0.6473, 0.9153, 0.5019], ["O", 0.3377, 0.7972, 0.9963], ["N", 0.81, 0.2836, 0.3648], ["O", 0.5646, 0.6697, 0.862], ["O", 0.8318, 0.1089, 0.0826], ["Hf", 0.1425, 0.9833, 0.3437], ["Hf", 0.116, 0.4887, 0.9867], ["N", 0.7737, 0.3803, 0.6304], ["O", 0.5874, 0.3147, 0.3482], ["O", 0.0171, 0.2553, 0.4347], ["O", 0.0251, 0.3051, 0.6829], ["O", 0.546, 0.1773, 0.9926], ["Hf", 0.7105, 0.4235, 0.4378], ["O", 0.0774, 0.0009, 0.7133], ["Hf", 0.256, 0.4372, 0.2481], ["B", 0.7692, 0.4052, 0.0772], ["O", 0.4141, 0.8513, 0.5592], ["Hf", 0.0134, 0.1624, 0.8059], ["N", 0.223, 0.6041, 0.3421], ["Hf", 0.2077, 0.1997, 0.0813], ["O", 0.2565, 0.0648, 0.2235], ["O", 0.7937, 0.5683, 0.7986], ["N", 0.304, 0.3492, 0.421], ["O", 0.1283, 0.2797, 0.2309], ["Hf", 0.1657, 0.2826, 0.5367], ["O", 0.5972, 0.6981, 0.0668], ["O", 0.1888, 0.2212, 0.8307], ["Hf", 0.4359, 0.7352, 0.7073], ["O", 0.4368, 0.5397, 0.7225], ["O", 0.0764, 0.4885, 0.5534], ["O", 0.8545, 0.1366, 0.6573], ["N", 0.5608, 0.1088, 0.2055], ["Hf", 0.4569, 0.3513, 0.0167], ["O", 0.6, 0.6765, 0.6287], ["N", 0.5256, 0.9678, 0.0261], ["B", 0.5089, 0.5453, 0.3008], ["O", 0.2897, 0.3367, 0.6721], ["O", 0.8622, 0.5217, 0.3291], ["Hf", 0.7231, 0.2112, 0.2163], ["O", 0.765, 0.0484, 0.3387], ["O", 0.9917, 0.6939, 0.3977], ["O", 0.1943, 0.1016, 0.4992], ["Hf", 0.903, 0.9275, 0.0386], ["O", 0.1876, 0.5715, 0.8462], ["O", 0.394, 0.2677, 0.8545], ["Hf", 0.385, 0.4798, 0.5525], ["O", 0.4621, 0.5966, 0.4078]]}, "structure_after_r2scan": {"lattice_angstrom": [[11.272, 0.267, 0.123], [0.267, 11.091, -0.223], [0.123, -0.223, 10.408]], "sites_fractional": [["B", 0.8722, 0.6323, 0.4071], ["O", 0.6611, 0.3411, 0.1084], ["O", 0.9878, 0.9034, 0.2388], ["Hf", 0.3325, 0.9104, 0.1014], ["Hf", 0.5718, 0.9539, 0.2858], ["O", 0.907, 0.7205, 0.1208], ["N", 0.5359, 0.8944, 0.7672], ["Hf", 0.233, 0.9562, 0.6189], ["Hf", 0.9475, 0.8919, 0.7603], ["O", 0.9377, 0.021, 0.9033], ["O", 0.8466, 0.8671, 0.6004], ["O", 0.1534, 0.6515, 0.0421], ["N", 0.7818, 0.7303, 0.3744], ["Hf", 0.8951, 0.1847, 0.5104], ["N", 0.2769, 0.4037, 0.04], ["Hf", 0.3378, 0.7514, 0.378], ["O", 0.2981, 0.6421, 0.575], ["Hf", 0.4499, 0.0677, 0.857], ["O", 0.5993, 0.3692, 0.8546], ["O", 0.4964, 0.5371, 0.0193], ["N", 0.473, 0.0744, 0.4147], ["O", 0.7488, 0.8984, 0.2005], ["N", 0.7776, 0.5111, 0.0335], ["Hf", 0.6124, 0.5082, 0.7439], ["Hf", 0.9767, 0.376, 0.2766], ["O", 0.4506, 0.4394, 0.2253], ["Hf", 0.1749, 0.7329, 0.8718], ["O", 0.9539, 0.4614, 0.8795], ["N", 0.4354, 0.8477, 0.2533], ["O", 0.0325, 0.2018, 0.0154], ["N", 0.1851, 0.8479, 0.4646], ["Hf", 0.8475, 0.9175, 0.3766], ["Hf", 0.6219, 0.8433, 0.9268], ["Hf", 0.7194, 0.7572, 0.5545], ["Hf", 0.9238, 0.4598, 0.6762], ["B", 0.285, 0.2857, 0.7948], ["B", 0.9033, 0.2106, 0.0463], ["O", 0.5545, 0.4309, 0.5733], ["O", 0.3639, 0.0626, 0.6835], ["O", 0.0636, 0.5069, 0.1756], ["O", 0.8321, 0.5854, 0.5394], ["B", 0.565, 0.0896, 0.0685], ["O", 0.0546, 0.7472, 0.6948], ["O", 0.3864, 0.2306, 0.1441], ["Hf", 0.4574, 0.2282, 0.3227], ["B", 0.5555, 0.6324, 0.9974], ["O", 0.2718, 0.8289, 0.7449], ["O", 0.9801, 0.0228, 0.4513], ["O", 0.7928, 0.8588, 0.9002], ["B", 0.8406, 0.516, 0.9144], ["Hf", 0.5184, 0.0047, 0.5807], ["O", 0.3002, 0.0508, 0.9613], ["Hf", 0.123, 0.6594, 0.5282], ["O", 0.2057, 0.8291, 0.2145], ["N", 0.8696, 0.3204, 0.1322], ["Hf", 0.7149, 0.2306, 0.7794], ["O", 0.6313, 0.5361, 0.2955], ["O", 0.8447, 0.2325, 0.9168], ["O", 0.0298, 0.8286, 0.9341], ["O", 0.5919, 0.126, 0.7059], ["Hf", 0.7594, 0.6544, 0.1844], ["Hf", 0.0797, 0.699, 0.2149], ["O", 0.6446, 0.9017, 0.4647], ["O", 0.3307, 0.7835, 0.9657], ["N", 0.8307, 0.3129, 0.3866], ["O", 0.5691, 0.6725, 0.8707], ["O", 0.8582, 0.1045, 0.1143], ["Hf", 0.1322, 0.9814, 0.3393], ["Hf", 0.126, 0.4836, 0.9768], ["N", 0.7689, 0.3644, 0.6475], ["O", 0.6067, 0.3045, 0.3684], ["O", 0.0383, 0.2538, 0.4151], ["O", 0.0131, 0.284, 0.6612], ["O", 0.5701, 0.169, 0.9672], ["Hf", 0.7078, 0.4325, 0.453], ["O", 0.0796, 0.0118, 0.714], ["Hf", 0.2588, 0.4461, 0.245], ["B", 0.7662, 0.3944, 0.0853], ["O", 0.4144, 0.8453, 0.5463], ["Hf", 0.0053, 0.1655, 0.8185], ["N", 0.2113, 0.6146, 0.3313], ["Hf", 0.2207, 0.2051, 0.0637], ["O", 0.2177, 0.0583, 0.1913], ["O", 0.792, 0.5645, 0.8034], ["N", 0.3123, 0.3503, 0.42], ["O", 0.147, 0.3035, 0.2219], ["Hf", 0.1785, 0.2749, 0.5235], ["O", 0.6124, 0.7122, 0.0805], ["O", 0.1793, 0.2519, 0.8501], ["Hf", 0.4338, 0.7417, 0.7121], ["O", 0.43, 0.5513, 0.7431], ["O", 0.0653, 0.4891, 0.5526], ["O", 0.8539, 0.1231, 0.6908], ["N", 0.5909, 0.1188, 0.1968], ["Hf", 0.4742, 0.3588, 0.0191], ["O", 0.5932, 0.6618, 0.623], ["N", 0.521, 0.972, 0.0319], ["B", 0.5113, 0.5212, 0.3004], ["O", 0.2857, 0.3402, 0.6776], ["O", 0.8617, 0.5322, 0.3142], ["Hf", 0.7405, 0.214, 0.2433], ["O", 0.7726, 0.0867, 0.3911], ["O", 0.9866, 0.6869, 0.4023], ["O", 0.2059, 0.0978, 0.4889], ["Hf", 0.8969, 0.9163, 0.0588], ["O", 0.1689, 0.5604, 0.8164], ["O", 0.3879, 0.2584, 0.8591], ["Hf", 0.3817, 0.4758, 0.5675], ["O", 0.4456, 0.5824, 0.3984]]}, "run_times": ["r²SCAN and HSE06 on the channel's crystal in our DFT code (4 atoms): 11 s on 16 vCPUs (Intel Xeon).", "melt, quench and vibrations of the glass with PET-MAD, 6 runs (109 atoms): 2,506 to 2,654 s each on 4 vCPUs (AMD EPYC).", "r²SCAN relaxation of the glass in our DFT code, 6 runs (109 atoms): 386 to 775 s each on 16 vCPUs (Intel Xeon).", "levels of the glass in our DFT code, once with HSE06 and twice with dielectric-dependent PBE0, 6 runs (109 atoms): 674 to 2,979 s each on 16 vCPUs (Intel Xeon).", "melt and quench of the insulator on the channel with PET-MAD, 10 runs (288 atoms): 942 to 2,971 s each on 16 vCPUs (AMD EPYC, Intel Xeon).", "r²SCAN relaxation of the stack in our DFT code, 10 runs (378 atoms): 438 to 1,867 s each on 16 vCPUs (AMD EPYC, Intel Xeon)."]}